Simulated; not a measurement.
{"title": "CH₄(g) + H* → CH₃* + H₂(g), at a surface Si atom at a step's edge on H-covered 4H-SiC(000-1) with bilayer steps", "sort": "exchange with a surface group", "process": "epitaxy on 4H-SiC from the vapour, or its doping, pretreatment or contamination", "equation": "CH₄(g) + H* → CH₃* + H₂(g)", "surface": "H-covered 4H-SiC(000-1) with bilayer steps: the face that ends in C, with a strip of the top bilayer, four zigzag chains wide, that runs along ⟨11-20⟩ and repeats every eight. The slab is two atomic layers thinner between the strips. The site is at the edge that ends in atoms with one dangling bond each. At the other edge, a top atom of Si is bonded to the lower terrace, and one of C bears two H. The terraces are far narrower than an off-axis wafer's, and only one of the polytype's two sorts of bilayer is on top. Each dangling bond bears H. The site is a surface Si atom at a step's edge. In the equation, * marks a group on the surface.", "molecules": ["methane"], "series": [{"series": "exchange with a surface group, as the face changes (reaction: CH₄(g) + H* → CH₃* + H₂(g); crystal: 4H-SiC; cover of the other sites: H)", "what_changes": "the face", "here": "(000-1) with bilayer steps, at a surface Si atom at a step's edge"}, {"series": "exchange with a surface group, as the reaction changes (crystal: 4H-SiC; face: (000-1) with bilayer steps; cover of the other sites: H; at a surface Si atom at a step's edge)", "what_changes": "the reaction", "here": "CH₄(g) + H* → CH₃* + H₂(g)"}], "method": {"slab": "The slab has 6 atomic layers, and was built at the bulk's r²SCAN+rVV10 lattice constants. Its lowest two layers are held, as is the underside's ending of H. The top's reconstruction and cover were chosen, and weren't tested against others. For this record DFT relaxed all but the 96 held atoms of the slab's 232 (Si₈₀C₈₀H₇₂), in a periodic cell of 12.30 by 21.30 Å at 90° (2.62 nm²) that is 25 Å high.", "dft": "Plane-wave PAW DFT in our DFT code, with a cutoff of 510 eV (around which the plane waves fade out), the single k-point (0.25, 0.25), Gaussian smearing of 0.02 eV and a dipole correction. Each gas is one molecule in a box, at the same cutoff. Structures were converged on r²SCAN+rVV10's own forces, to 0.03 eV/Å unless a doubt says otherwise, by our optimiser, in which a learned potential only chooses the next point. Each energy is then a single point with a search for lower electronic states, magnetic ones included. The values in HSE06-D3(BJ), rev-vdW-DF2, RPBE and ωB97M-V are such single points on r²SCAN+rVV10's structures, and not those methods' own minima or saddles. RPBE has no dispersion term, so can put a state that dispersion binds, as it does a large adsorbed molecule, far too high. The values on a finer k-mesh are single points on the same structures. VASP 6.6.1 repeated r²SCAN+rVV10's single points, with its own PAW datasets and a cutoff of 600 eV.", "search": "Paths were searched with the potential PET-MAD (PET-MAD-S 1.6, learned from r²SCAN without spin), with D3(BJ) added. From 1 choice of reacting atoms it relaxed 95 poses with the bonds half made, tried to climb from 3 of them to saddles, and drove the bonds from 10 other starts, and found 13 paths, repeats included. One of the lowest paths was then tried in DFT. Each saddle has a negative curvature in DFT, and was followed down on both sides. A lower path, or another reaction altogether, may exist. Any barrier between the gas and the path's start wasn't searched for in DFT.", "clusters": "A value “on a cluster” is the slab's in ωB97M-V, plus the named method's less ωB97M-V's on C4H14Si, which is cut from each structure around the reacting atoms, with H on its 7 cut bonds. A gas is its own cluster. Those runs are our DFT code's, all-electron and scalar-relativistic, with the functionals in x2c-TZVPPall with added diffuse functions, and with no counterpoise correction. CCSD(T) is on restricted Hartree–Fock orbitals, with a frozen core and frozen natural orbitals, in x2c-TZVPPall, and MP2 adds the step to x2c-QZVPPall with diffuse functions, without extrapolating. Whatever the cluster leaves out, such as most of a molecule's binding by dispersion, stays the hybrid's. As a test of the cut, the change from r²SCAN+rVV10 to ωB97M-V in the barrier differs by 0.03 eV between cluster and slab, or 1% of that value.", "zero_point_terms": "They are harmonic, from the vibrations of 12 atoms at and around the reacting bonds, with all the others held. Each is for r²SCAN+rVV10's own states, and needn't suit a method whose value is between others.", "warnings": "The optimiser's points go through the program's interface for dynamics, which can warn of a trajectory's energy whenever the search jumps to an unrelated structure. A real change of electronic state at a given structure shows against its single point, and is then listed as a doubt."}, "known_errors": ["This sort of step hasn't been checked against measurements. Where 17 of our saddles' energies from the gas were set against experiments, mostly for small molecules on silicon and metals, r²SCAN+rVV10 was off by 0.38 eV on average (70% of their mean size), and too low in 16. On the same structures the error was 0.30 eV (55%) in rev-vdW-DF2, 0.28 eV (51%) in RPBE.", "In 94 random steps of this kind, a second search with two to four times the tries found a path more than 0.1 eV lower, or one with no barrier, in 6, where barriers averaged 1.0 eV. Six slower ones hadn't ended, and neither search can find a mechanism that wasn't among its routes.", "On our structures, mostly of non-metals, VASP's single points repeated 133 of r²SCAN+rVV10's barriers to 0.008 eV on average (1% of their mean size), and 159 reaction energies to 0.012 eV (1%). A finer k-mesh moved such values by under 0.01 eV on average (under 1%), and by 0.17 eV at most.", "Energies are electronic ones, extrapolated to no smearing, with no zero-point, thermal or entropy terms and no spin–orbit coupling. They hold for this slab and coverage, and the slab's size wasn't varied for this case."], "reacting_bonds": {"site_and_mechanism": "the two bonds swap partners", "bonds_to_form": ["C233–Si19", "H234–H231"], "bonds_to_break": ["C233–H234", "Si19–H231"]}, "outcome": "One saddle was found on the path.", "values": [{"quantity": "barrier", "definition": "The energy of the saddle less that of the adsorbed complex. The path itself starts 0.05 eV above the latter, and no barrier between those two was calculated.", "eV": {"r²SCAN+rVV10": 3.54, "CCSD(T) on a cluster": 3.85, "HSE06-D3(BJ)": 3.59, "rev-vdW-DF2": 3.48, "RPBE": 3.66, "ωB97M-V": 3.79, "r²SCAN+rVV10 on a finer k-mesh": 3.54, "r²SCAN+rVV10 in VASP": 3.55}, "agreement": "The slab's 4 methods with dispersion span 0.31 eV, or 9% of r²SCAN+rVV10's value.", "zero_point_term_to_add_eV": {"r²SCAN+rVV10": -0.1}}, {"quantity": "saddle's energy from the gas", "definition": "The energy of the saddle less that of the reactants apart. It's negative where the saddle lies below the gas's level.", "eV": {"r²SCAN+rVV10": 3.39, "CCSD(T) on a cluster": 3.67, "HSE06-D3(BJ)": 3.4, "rev-vdW-DF2": 3.33, "RPBE": 3.75, "ωB97M-V": 3.62, "r²SCAN+rVV10 on a finer k-mesh": 3.39, "r²SCAN+rVV10 in VASP": 3.4}, "agreement": "The slab's 4 methods with dispersion agree on the sign, and span 0.29 eV, or 9% of r²SCAN+rVV10's value. RPBE, without dispersion, has the same sign as r²SCAN+rVV10.", "zero_point_term_to_add_eV": {"r²SCAN+rVV10": -0.07}}, {"quantity": "reverse barrier", "definition": "The energy of the saddle less that of the path's end.", "eV": {"r²SCAN+rVV10": 3.06, "CCSD(T) on a cluster": 3.37, "HSE06-D3(BJ)": 3.09, "rev-vdW-DF2": 3.04, "RPBE": 3.04, "ωB97M-V": 3.32, "r²SCAN+rVV10 on a finer k-mesh": 3.06, "r²SCAN+rVV10 in VASP": 3.07}, "agreement": "The slab's 4 methods with dispersion span 0.28 eV, or 9% of r²SCAN+rVV10's value.", "zero_point_term_to_add_eV": {"r²SCAN+rVV10": 0.07}}, {"quantity": "largest rise", "definition": "Each method's own largest rise from one state to a later one, between the reactants and the products, among the states that it calculated. In r²SCAN+rVV10 it's from the adsorbed complex to the saddle.", "eV": {"r²SCAN+rVV10": 3.54, "CCSD(T) on a cluster": 3.85, "HSE06-D3(BJ)": 3.59, "rev-vdW-DF2": 3.48, "RPBE": 3.75, "ωB97M-V": 3.79, "r²SCAN+rVV10 on a finer k-mesh": 3.54, "r²SCAN+rVV10 in VASP": 3.55}, "agreement": "The slab's 4 methods with dispersion span 0.31 eV, or 9% of r²SCAN+rVV10's value.", "zero_point_term_to_add_eV": {"r²SCAN+rVV10": -0.1}}, {"quantity": "adsorption energy", "definition": "The energy of the adsorbed complex less that of the reactants apart. It's negative where the gas binds, before it reacts. Only places near the reacting sites were searched.", "eV": {"r²SCAN+rVV10": -0.14, "CCSD(T) on a cluster": -0.18, "HSE06-D3(BJ)": -0.19, "rev-vdW-DF2": -0.15, "RPBE": 0.09, "ωB97M-V": -0.18, "r²SCAN+rVV10 on a finer k-mesh": -0.14, "r²SCAN+rVV10 in VASP": -0.15}, "agreement": "The slab's 4 methods with dispersion agree on the sign, and span 0.05 eV, or 36% of r²SCAN+rVV10's value. RPBE, without dispersion, has the opposite sign to r²SCAN+rVV10.", "zero_point_term_to_add_eV": {"r²SCAN+rVV10": 0.03}}, {"quantity": "reaction energy", "definition": "The energy of the products apart less that of the reactants apart. It's negative where the step releases energy. The surface after was relaxed from this path's end, and may not be in its lowest form.", "eV": {"r²SCAN+rVV10": 0.37, "CCSD(T) on a cluster": 0.36, "HSE06-D3(BJ)": 0.37, "rev-vdW-DF2": 0.35, "RPBE": 0.69, "ωB97M-V": 0.35, "r²SCAN+rVV10 on a finer k-mesh": 0.37, "r²SCAN+rVV10 in VASP": 0.37}, "agreement": "The slab's 4 methods with dispersion agree on the sign, and span 0.02 eV, or 5% of r²SCAN+rVV10's value. RPBE, without dispersion, has the same sign as r²SCAN+rVV10.", "zero_point_term_to_add_eV": {"r²SCAN+rVV10": -0.17}}, {"quantity": "reaction energy before anything leaves", "definition": "The energy of the path's end less that of the reactants apart.", "eV": {"r²SCAN+rVV10": 0.34, "CCSD(T) on a cluster": 0.3, "HSE06-D3(BJ)": 0.31, "rev-vdW-DF2": 0.29, "RPBE": 0.7, "ωB97M-V": 0.3, "r²SCAN+rVV10 on a finer k-mesh": 0.34, "r²SCAN+rVV10 in VASP": 0.33}, "agreement": "The slab's 4 methods with dispersion agree on the sign, and span 0.05 eV, or 15% of r²SCAN+rVV10's value. RPBE, without dispersion, has the same sign as r²SCAN+rVV10.", "zero_point_term_to_add_eV": {"r²SCAN+rVV10": -0.14}}, {"quantity": "desorption energy of what leaves", "definition": "The energy of the products apart less that of the path's end. It includes the surface's relaxation afterwards, and no barrier to it was searched for.", "eV": {"r²SCAN+rVV10": 0.04, "CCSD(T) on a cluster": 0.06, "HSE06-D3(BJ)": 0.07, "rev-vdW-DF2": 0.05, "RPBE": -0.02, "ωB97M-V": 0.06, "r²SCAN+rVV10 on a finer k-mesh": 0.04, "r²SCAN+rVV10 in VASP": 0.04}, "agreement": "The slab's 4 methods with dispersion agree on the sign, and span 0.03 eV.", "zero_point_term_to_add_eV": {"r²SCAN+rVV10": -0.03}}], "rate_constants": {"about": "log₁₀ of rates in s⁻¹ over one saddle at one site, by harmonic transition-state theory. Each takes its method's energies, and r²SCAN+rVV10's quantum vibrations of the atoms that the zero-point terms cover, with those under 50 cm⁻¹ raised to that. The spread is that of the methods with dispersion. It isn't the whole error, since tunnelling, other paths, anharmonic motion and the other atoms' entropy are left out. None is given where a barrier is too low for the theory, or from a molecule that the method binds by under 3kT. They haven't been checked against measurements, and aren't rates of growth or etching.", "tables": [{"of": "From the gas over the saddle. It's for a free site and an ideal gas at 1 Torr, and holds while adsorbed molecules mostly desorb again. None is given where they would mostly fill the site.", "rates": [{"celsius": 1100, "log10_per_second": {"r²SCAN+rVV10": -8.6, "CCSD(T) on a cluster": -9.6, "HSE06-D3(BJ)": -8.6, "rev-vdW-DF2": -8.4, "RPBE": -9.9, "ωB97M-V": -9.4}, "spread_in_decades": 1.2}, {"celsius": 1350, "log10_per_second": {"r²SCAN+rVV10": -6.6, "CCSD(T) on a cluster": -7.5, "HSE06-D3(BJ)": -6.6, "rev-vdW-DF2": -6.4, "RPBE": -7.7, "ωB97M-V": -7.3}, "spread_in_decades": 1.1}, {"celsius": 1600, "log10_per_second": {"r²SCAN+rVV10": -5.1, "CCSD(T) on a cluster": -5.8, "HSE06-D3(BJ)": -5.1, "rev-vdW-DF2": -5.0, "RPBE": -6.1, "ωB97M-V": -5.7}, "spread_in_decades": 0.8}]}]}, "states": {"about": "All of these are r²SCAN+rVV10's, unless a key names another method. An atom's number is its place in the cell, and a bonded neighbour is any atom within about 1.3 times the sum of the covalent radii, which at a saddle can be a mere contact. Energies count from the surface before the step, with any arriving gas far away. An imaginary wavenumber is from DFT's curvature along a direction that the optimiser's model gave, so its size is a lower limit. Stiff vibrations are the harmonic ones above 1300 cm⁻¹, of the atoms around the reacting bonds alone. A slab's gap and edges are those of the whole thin slab at its k-points, surface states and underside included, so they aren't the material's own. Those points omit Γ, so they can overstate even the slab's gap, and serve only to compare states. Where a molecule has no bound empty level, its LUMO is a state of its box. The dipole is the whole cell's, and is positive where its positive end is on top.", "in_order": [{"state": "the surface before the step", "is": "a minimum", "lengths_Å": {"Si19–H231": 1.5}, "stiff_vibrations_per_cm": [2133, 3006, 3006], "bonded_neighbours_Å": {"Si19": "H231 1.50, C3 1.87, C2 1.87, C47 1.88", "H231": "Si19 1.50"}, "bader_charges_e": {"Si19": 2.88, "H231": -0.71}, "gap_eV": {"r²SCAN+rVV10": 3.29, "HSE06-D3(BJ)": 3.9}, "band_edges_from_the_vacuum_eV": {"r²SCAN+rVV10": {"highest_filled": -4.54, "lowest_empty": -1.25}, "HSE06-D3(BJ)": {"highest_filled": -4.94, "lowest_empty": -1.04}}, "dipole_e_Å": 2.49}, {"state": "the arriving gas", "is": "a molecule of CH₄", "lengths_Å": {"C233–H234": 1.09}, "bonded_neighbours_Å": {"C233": "H235 1.09, H237 1.09, H236 1.09, H234 1.09", "H234": "C233 1.09"}, "bader_charges_e": {"C233": 0.02, "H234": 0.0}, "homo_lumo_gap_eV": {"r²SCAN+rVV10": 9.74, "HSE06-D3(BJ)": 10.18}}, {"state": "the adsorbed complex", "is": "a minimum off the path, the lowest that was found with the gas whole, which may lie at another site", "energy_eV": -0.14, "lengths_Å": {"C233–H234": 1.09, "H234–H225": 2.52, "H236–H222": 2.52}, "bonded_neighbours_Å": {"H222": "C40 1.10", "H225": "C43 1.10", "C233": "H237 1.09, H236 1.09, H234 1.09, H235 1.09", "H234": "C233 1.09", "H236": "C233 1.09"}, "bader_charges_e": {"H222": 0.01, "H225": 0.02, "C233": 0.01, "H234": 0.0, "H236": 0.0, "sum over the atoms from the gas": -0.01}, "gap_eV": {"r²SCAN+rVV10": 3.29, "HSE06-D3(BJ)": 3.9}, "dipole_e_Å": 2.5}, {"state": "the path's start", "is": "a minimum", "energy_eV": -0.09, "lengths_Å": {"C233–Si19": 4.05, "H234–H231": 2.74, "C233–H234": 1.09, "Si19–H231": 1.5}}, {"state": "the saddle", "is": "a saddle", "energy_eV": 3.39, "lengths_Å": {"C233–Si19": 2.26, "H234–H231": 0.92, "C233–H234": 1.56, "Si19–H231": 1.78}, "angles_deg": {"H234–C233–Si19": 47, "H231–Si19–C233": 74, "C233–H234–H231": 171, "Si19–H231–H234": 67}, "imaginary_wavenumber_per_cm": 1201, "bonded_neighbours_Å": {"Si19": "H234 1.66, H231 1.78, C3 1.85, C2 1.85, C47 2.00, C233 2.26", "H231": "H234 0.92, Si19 1.78", "C233": "H237 1.09, H235 1.10, H236 1.10, Si19 2.26", "H234": "H231 0.92, Si19 1.66"}, "bader_charges_e": {"Si19": 2.89, "H231": -0.34, "C233": -0.46, "H234": 0.08}, "gap_eV": {"r²SCAN+rVV10": 3.29, "HSE06-D3(BJ)": 3.89}, "dipole_e_Å": 2.42}, {"state": "the path's end", "is": "a minimum", "energy_eV": 0.34, "lengths_Å": {"C233–Si19": 1.89, "H234–H231": 0.74, "C233–H234": 3.68, "Si19–H231": 5.5}, "stiff_vibrations_per_cm": [1447, 1458, 2997, 2997, 3013, 3099, 3140, 4406], "bonded_neighbours_Å": {"Si19": "C2 1.87, C3 1.87, C233 1.89, C47 1.91", "H231": "H234 0.74", "C233": "H236 1.09, H235 1.09, H237 1.10, Si19 1.89", "H234": "H231 0.74"}, "bader_charges_e": {"Si19": 2.9, "H231": -0.01, "C233": -0.72, "H234": 0.0}, "gap_eV": {"r²SCAN+rVV10": 3.29, "HSE06-D3(BJ)": 3.89}, "dipole_e_Å": 2.53}, {"state": "the surface after the step", "is": "a minimum", "lengths_Å": {"C233–Si19": 1.89}, "stiff_vibrations_per_cm": [1448, 1456, 2996, 2998, 3013, 3096, 3138], "bonded_neighbours_Å": {"Si19": "C3 1.87, C2 1.87, C233 1.89, C47 1.91", "C233": "H235 1.09, H236 1.09, H237 1.10, Si19 1.89"}, "bader_charges_e": {"Si19": 2.9, "C233": -0.72}, "gap_eV": {"r²SCAN+rVV10": 3.29, "HSE06-D3(BJ)": 3.89}, "band_edges_from_the_vacuum_eV": {"r²SCAN+rVV10": {"highest_filled": -4.52, "lowest_empty": -1.23}, "HSE06-D3(BJ)": {"highest_filled": -4.92, "lowest_empty": -1.03}}, "dipole_e_Å": 2.52}, {"state": "the leaving gas", "is": "a molecule of H₂", "lengths_Å": {"H234–H231": 0.74}, "stiff_vibrations_per_cm": [4431], "bonded_neighbours_Å": {"H231": "H234 0.74", "H234": "H231 0.74"}, "bader_charges_e": {"H231": 0.0, "H234": 0.0}, "homo_lumo_gap_eV": {"r²SCAN+rVV10": 10.91, "HSE06-D3(BJ)": 11.49}}]}, "structures": {"about": "Positions in Å of the reacting groups and the atoms that hold them, with the vacuum along +z. The slab is periodic in its plane, so two bonded atoms may be printed a cell apart. The minima and saddles are r²SCAN+rVV10's.", "the path's start": "C2 4.61 9.74 13.12; C3 7.69 9.74 13.12; Si19 6.15 8.87 12.51; C47 6.15 8.87 10.63; H231 6.15 7.47 13.04; C233 6.28 8.73 16.56; H234 6.08 8.09 15.70; H235 5.72 8.37 17.43; H236 7.34 8.71 16.79; H237 5.97 9.75 16.34", "the saddle": "C2 4.57 9.75 13.13; C3 7.73 9.75 13.13; Si19 6.15 8.89 12.71; C47 6.15 8.88 10.71; H231 6.16 7.12 12.47; C233 6.14 7.98 14.78; H234 6.15 7.36 13.36; H235 5.25 7.42 15.06; H236 7.03 7.41 15.07; H237 6.15 8.91 15.36", "the path's end": "C2 4.60 9.75 13.12; C3 7.70 9.75 13.12; Si19 6.15 8.86 12.57; C47 6.15 8.86 10.67; H231 7.77 3.73 13.71; C233 6.16 7.25 13.57; H234 7.74 4.03 14.38; H235 5.29 6.61 13.43; H236 7.06 6.65 13.46; H237 6.13 7.59 14.61"}, "run_times": ["relaxations with the learned potential PET-MAD and D3(BJ) (232 atoms): 38 s on 8 vCPUs (Intel Xeon).", "search for the step's paths with the learned potential PET-MAD and D3(BJ) (237 atoms): 4,114 s on 16 vCPUs (AMD EPYC).", "r²SCAN+rVV10 relaxation in our DFT code, with the learned potential PET-MAD choosing the steps, 5 runs (232 to 237 atoms): 88 to 197 s each on 16 vCPUs (AMD EPYC, Intel Xeon).", "r²SCAN+rVV10 single point in our DFT code, with a search for lower electronic states, 8 runs (232 to 237 atoms): 121 to 232 s each on 16 vCPUs (AMD EPYC, Intel Xeon).", "r²SCAN+rVV10 relaxation of a molecule in our DFT code, with the learned potential PET-MAD choosing the steps, 2 runs (2 to 5 atoms): 22 to 24 s each on 8 vCPUs (AMD EPYC, Intel Xeon).", "r²SCAN+rVV10 single point of a molecule in our DFT code, with a search for lower electronic states, 4 runs (2 to 5 atoms): 23 to 30 s each on 8 vCPUs (AMD EPYC).", "r²SCAN+rVV10 search for saddles and their ends in our DFT code, with the learned potential PET-MAD choosing the steps (237 atoms): 2,013 s on 16 vCPUs (Intel Xeon).", "rev-vdW-DF2 single point of a molecule in our DFT code, with a search for lower electronic states, 2 runs (2 to 5 atoms): 11 to 12 s each on 8 vCPUs (AMD EPYC).", "RPBE single point of a molecule in our DFT code, with a search for lower electronic states, 2 runs (2 to 5 atoms): 7 to 8 s each on 8 vCPUs (AMD EPYC).", "HSE06-D3(BJ) single point of a molecule in our DFT code, with a search for lower electronic states, 2 runs (2 to 5 atoms): 11 to 12 s each on 8 vCPUs (AMD EPYC).", "ωB97M-V single point of a molecule in our DFT code, with a search for lower electronic states, 2 runs (2 to 5 atoms): 28 to 34 s each on 8 vCPUs (AMD EPYC).", "rev-vdW-DF2 single point in our DFT code, with a search for lower electronic states (232 atoms): 128 s on 16 vCPUs (AMD EPYC).", "RPBE single point in our DFT code, with a search for lower electronic states (232 atoms): 68 s on 16 vCPUs (AMD EPYC).", "HSE06-D3(BJ) single point in our DFT code, with a search for lower electronic states (232 atoms): 25 s on one H200.", "ωB97M-V single point in our DFT code, with a search for lower electronic states (232 atoms): 84 s on one H200.", "r²SCAN+rVV10 single point in our DFT code, with a search for lower electronic states (232 atoms): 370 s on 32 vCPUs (AMD EPYC).", "rev-vdW-DF2 single points on 4 structures in our DFT code, with a search for lower electronic states (237 atoms): 368 s on 16 vCPUs (AMD EPYC).", "RPBE single points on 4 structures in our DFT code, with a search for lower electronic states (237 atoms): 919 s on 16 vCPUs (Intel Xeon).", "HSE06-D3(BJ) single points on 4 structures in our DFT code, with a search for lower electronic states (237 atoms): 99 s on one H200.", "ωB97M-V single points on 4 structures in our DFT code, with a search for lower electronic states (237 atoms): 342 s on one H200.", "r²SCAN+rVV10 single points on 4 structures in our DFT code, with a search for lower electronic states (237 atoms): 7,325 s on 32 vCPUs (Intel Xeon).", "r²SCAN+rVV10 force constants by finite differences in our DFT code, 5 runs (232 to 237 atoms): 878 to 5,048 s each on 16 vCPUs (AMD EPYC, Intel Xeon).", "r²SCAN+rVV10 force constants by finite differences in our DFT code, 2 runs (2 to 5 atoms): 24 to 51 s each on 8 vCPUs (AMD EPYC).", "single points of a molecule or a capped cluster in HSE06-D3(BJ), ωB97M-V, r²SCAN+rVV10, in a triple-zeta basis, in our DFT code, 7 runs (2 to 19 atoms): 4 to 13 s each on 8 vCPUs (AMD EPYC, AMD EPYC 9755).", "CCSD(T) of a molecule or a capped cluster in a triple-zeta basis, with MP2 in a quadruple-zeta one, in our DFT code, 7 runs (2 to 19 atoms): 3 to 142 s each on 8 vCPUs (AMD EPYC 9755, Intel Xeon)."]}